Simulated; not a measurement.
{"formula": "GeTe", "space_group": "R3m", "property": "a dopant's or impurity's charge states, levels and formation energy", "of": {"defect": "Gd on Ge's site"}, "series": ["Guests on Ge's site in GeTe (R3m)", "Gd on Ge's site in different crystals"], "results": {"r²SCAN+rVV10": {"method": {"name": "r²SCAN+rVV10 supercell at one k-point, searched from several starting structures in PBEsol, corrected for its size, and set against HSE06's band edges, with the energies of the states that are stable or nearly so from a larger supercell of 100 atoms at four k-points, with the 4f electrons of Gd held in the core, as many as Gd³⁺ has", "program": "VASP 6.6.1 for the supercells and the alignment of the band edges, and our DFT code for the host's permittivities, gap in HSE06 and competing phases, with our own scripts for the search, the relaxations and the size correction", "known_error": "As it's run here, 16 levels of single donors were 0.12 eV from measured ones on average, or 39% of their mean depth. It gave no value for 4 more, which may be the harder ones. For impurities of all sorts it missed our pass mark in Ge, since it lacked over a fifth of the levels and it often mistook the change from one guest to another: 29 levels were 24% of the gap off on average, and mostly too high. The tests of the method as it's run here weren't blind: the calculation, and our rules for which values count, were refined after results on those cases had been seen, though nothing was fitted to them. With earlier builds and no larger supercell, a blind test missed our pass mark on 20 donors, whose depths were 0.15 eV from measured ones on average (75% of the mean depth). Any level at which the 4f shell of Gd gains or loses an electron is missing, and so is any charge that needs one. Formation energies were checked only for 8 interstitial 3d metals in Si, and were 0.43 eV (16%) from measured ones on average, and mostly too low.", "formation_energies": "They are VASP's, all raised by 0.01 eV, which is our DFT code's difference from it on single points at a charge of +1, each with its own elements. That is because VASP's PAW files here are lighter."}, "values": {"host_band_gap_in_HSE06_eV": 0.72, "stable_charges": [1, 0], "transition_levels": [{"charges": "+1/0", "rests_on": "a hydrogen-like model with r²SCAN's band mass", "above_valence_band_eV": 0.72, "below_conduction_band_eV": 0.0, "kind": "shallow donor"}], "formation_energy_with_fermi_level_at_valence_band_top_eV": {"+1": 0.95, "0": 1.67, "-1": 2.78}, "formation_energy_with_fermi_level_in_mid_gap_eV": 1.31, "growth_for_these_energies": {"favours_the_defect": "most", "chemical_potentials_from_elements_at_0_K_eV": {"Gd": -4.21, "Ge": 0.0}, "in_equilibrium_with": ["elemental Ge", "solid GdTe₃ (structure by analogy)"]}}, "bader_charges": {"method": "Bader's partition of r²SCAN+rVV10's density in our DFT code, on VASP's structures and spins, in units of e. They are usually much smaller than formal charges.", "by_the_cell's_charge": {"+1": {"guest": 1.7, "atom_that_it_replaces": 0.39, "nearest_neighbours": [{"element": "Te", "count": 6, "mean_charge": -0.57, "in_the_perfect_crystal": -0.39}]}}}, "second_code": {"method": "Our DFT code repeated the stable states in r²SCAN+rVV10 as single points on VASP's structures and spins, with its own PAW files and its own energies of the elements. It then searched each for a lower electronic state, with the spin free and the atoms held. The structures, the band edges, any change in a larger supercell and any hydrogen-like estimate are taken from the first calculation, so those aren't checked.", "formation_energy_from_the_elements_in_mid_gap": {"VASP_eV": -2.91, "dft_eV": -2.9, "difference_as_percent": 0.5}, "search_by_charge": {"+1": "It found no state more than 0.05 eV lower."}}}, "HSE06": {"method": {"name": "HSE06 supercell at one k-point, with the atoms relaxed from where r²SCAN+rVV10 left them after a search in PBEsol, and corrected for its size, with r²SCAN+rVV10's changes of energy in a larger supercell of 100 atoms at four k-points, with the 4f electrons of Gd held in the core, as many as Gd³⁺ has", "program": "Our DFT code, after the semilocal runs in VASP 6.6.1, with our own scripts for the search, the relaxations and the size correction", "known_error": "As it's run here, 19 levels of single donors were 0.10 eV from measured ones on average, or 32% of their mean depth. It gave no value for 1 more, which may be the harder ones. For impurities of all sorts it missed our pass mark in Ge, since it lacked over a fifth of the levels and it often mistook the change from one guest to another: 30 levels were 24% of the gap off on average, and mostly too high. The tests of the method as it's run here weren't blind: the calculation, and our rules for which values count, were refined after results on those cases had been seen, though nothing was fitted to them. With an earlier build of VASP, no larger supercell and the atoms held, a blind test missed our pass mark on 20 donors, whose depths were 0.13 eV from measured ones on average (59% of the mean depth). Any level at which the 4f shell of Gd gains or loses an electron is missing, and so is any charge that needs one."}, "values": {"host_band_gap_eV": 0.72, "stable_charges": [1, 0], "transition_levels": [{"charges": "+1/0", "rests_on": "a hydrogen-like model with r²SCAN's band mass", "above_valence_band_eV": 0.72, "below_conduction_band_eV": 0.0, "kind": "shallow donor"}]}}, "DD-RSH-CAM": {"method": {"name": "DD-RSH-CAM supercell at one k-point, with the atoms relaxed from where r²SCAN+rVV10 left them after a search in PBEsol, and corrected for its size, with r²SCAN+rVV10's changes of energy in a larger supercell of 100 atoms at four k-points, with the 4f electrons of Gd held in the core, as many as Gd³⁺ has", "program": "Our DFT code, after the semilocal runs in VASP 6.6.1, with our own scripts for the search, the relaxations and the size correction", "known_error": "As it's run here, 20 levels of single donors were 0.15 eV from measured ones on average, or 50% of their mean depth, and mostly too deep. For impurities of all sorts it missed our pass mark in Ge, since it lacked over a fifth of the levels and it often mistook the change from one guest to another: 30 levels were 23% of the gap off on average, and mostly too high. The tests of the method as it's run here weren't blind: the calculation, and our rules for which values count, were refined after results on those cases had been seen, though nothing was fitted to them. With an earlier build of VASP, no larger supercell and the atoms held, a blind test missed our pass mark on 17 donors, whose depths were 0.19 eV from measured ones on average (79% of the mean depth). Any level at which the 4f shell of Gd gains or loses an electron is missing, and so is any charge that needs one."}, "values": {"host_band_gap_eV": 0.54, "stable_charges": [1, 0], "transition_levels": [{"charges": "+1/0", "rests_on": "a hydrogen-like model with r²SCAN's band mass", "above_valence_band_eV": 0.54, "below_conduction_band_eV": 0.0, "kind": "shallow donor"}]}}}, "agreement": "The functionals r²SCAN+rVV10, HSE06 and DD-RSH-CAM agree that this defect can turn positive (a donor level), and that it is stable at a charge of +1 and 0. A level counts here however deep it is, and needn't dope the crystal. The one level that can be compared is (+1/0): r²SCAN+rVV10, HSE06 and DD-RSH-CAM make it shallow by the same hydrogen-like model, and differ by under 1% of the gap. These results aren't independent: the hybrids start from r²SCAN+rVV10's structures and spins, or from each other's, and try no other charge, and r²SCAN+rVV10 takes HSE06's band edges.", "formation_energy_from_the_elements_in_mid_gap": {"about": "The guest comes from its element at 0 K, and any atom that it replaces returns to its own, so no compound limits their chemical potentials. The Fermi level is in the middle of HSE06's gap, and each method has its own lowest charge there. The elements have r²SCAN's structures and magnetic orders in each method, but for weak moments and moves worth under 0.05 eV, and any change that r²SCAN found in a larger supercell is added in each. Unless it's noted otherwise, the r²SCAN and rev-vdW-DF2 values are VASP's, shifted by our DFT code's difference from it on single points in r²SCAN. The HSE06 value comes from the same code and supercells as its levels, with no dispersion forces. The rev-vdW-DF2 value comes from single points in VASP on r²SCAN's structures and spins, at each charge within 0.5 eV of the lowest in r²SCAN. HSE06's and rev-vdW-DF2's formation energies haven't been checked against measurements. The 4f electrons of Gd are held in the core, in the metal too, which may move all these values alike by some tenths of an eV.", "r²SCAN+rVV10": {"program": "VASP, shifted towards our DFT code", "charge": 1, "energy_eV": -2.9}, "HSE06": {"program": "our DFT code", "charge": 1, "energy_eV": -2.9, "by_charge_with_fermi_level_at_valence_band_top_eV": {"+1": -3.26}}, "rev-vdW-DF2": {"program": "VASP, shifted towards our DFT code", "charge": 1, "energy_eV": -2.25}, "agreement": {"on_the_sign": "they agree", "spread_eV": 0.65, "spread_as_percent_of_the_mean_size": 24}}, "explaining_quantities": {"about": "These are for the first supercell, and the charges that came out stable, except those whose energy is only an estimate. Each functional relaxes from the last one's structure, and stops once it's predicted to gain under 8 meV more (16 in r²SCAN, after its first step), so distances may be a few hundredths of an Å off its own minimum, or still the last one's. One k-point can split bonds that should be equal, by as much as 6% for a soft centre in a narrow gap, and so a splitting of that size doesn't show a real distortion. A guest's move off its site may be false too. Orbitals are Kohn–Sham ones at the supercell's one k-point, which misses the band edges, and count from that functional's own valence-band top with no correction for the cell's charge, so they aren't transition levels. The nearest atoms needn't all be bonded.", "host_band_edges_on_r²SCAN+rVV10's_structure_with_the_mean_potentials_aligned": {"r²SCAN+rVV10": {"valence_band_top_eV": 0.0, "conduction_band_bottom_eV": 0.52}, "HSE06": {"valence_band_top_eV": -0.11, "conduction_band_bottom_eV": 0.61}}, "host_static_permittivity_in_r²SCAN_principal_values": [39.2, 105.8, 105.8], "r²SCAN+rVV10": {"moments_and_shares": "within VASP's atomic spheres", "nearest_atoms_of_the_replaced_atom_Å": {"Te": [2.8, 2.86, 2.86, 3.17, 3.18, 3.23]}, "by_charge": {"+1": {"nearest_atoms_Å": {"Te": [3.05, 3.06, 3.06, 3.1, 3.1, 3.1]}, "guest_off_its_site_Å": 0.37, "largest_move_of_a_host_atom_Å": 0.2, "the_cell's_moment_μB": 0, "highest_filled_orbital": {"eV": -0.49, "percent_on_the_guest": 3}, "lowest_empty_orbital": {"eV": 0.83, "percent_on_the_guest": 3}}}}, "HSE06": {"moments_and_shares": "Hirshfeld's and Voronoi's, in our DFT code", "nearest_atoms_of_the_replaced_atom_Å": {"Te": [2.8, 2.86, 2.86, 3.18, 3.18, 3.23]}, "by_charge": {"+1": {"nearest_atoms_Å": {"Te": [3.06, 3.06, 3.07, 3.07, 3.09, 3.09]}, "guest_off_its_site_Å": 0.34, "largest_move_of_a_host_atom_Å": 0.21, "the_cell's_moment_μB": 0, "highest_filled_orbital": {"eV": -0.56, "percent_on_the_guest": 2}, "lowest_empty_orbital": {"eV": 1.09, "percent_on_the_guest": 2}}}}, "DD-RSH-CAM": {"moments_and_shares": "Hirshfeld's and Voronoi's, in our DFT code", "nearest_atoms_of_the_replaced_atom_Å": {"Te": [2.81, 2.87, 2.87, 3.17, 3.17, 3.22]}, "by_charge": {"+1": {"nearest_atoms_Å": {"Te": [3.06, 3.06, 3.08, 3.09, 3.1, 3.11]}, "guest_off_its_site_Å": 0.31, "largest_move_of_a_host_atom_Å": 0.22, "the_cell's_moment_μB": 0, "highest_filled_orbital": {"eV": -0.55, "percent_on_the_guest": 2}, "lowest_empty_orbital": {"eV": 0.88, "percent_on_the_guest": 1}}}}}, "structure": {"host": {"relaxed_in": "r²SCAN+rVV10", "relaxed_by": "our DFT code", "cell": {"a": 4.171, "c": 10.808}, "sites": [["Ge", "3a", 0, 0, 0], ["Te", "3a", 0, 0, 0.4678]], "starting_structure": "a calculated one from the Materials Project"}, "defect_in_r²SCAN+rVV10": {"supercell_vectors_Å": [[0.0, 0.0, -10.808], [10.428, 6.021, -3.603], [0.0, -12.042, -3.603]], "the_16_nearest_atoms_from_the_guest_by_charge_Å": {"+1": [["Te", 2.12, 1.23, -1.81], ["Te", 0.01, -2.47, -1.81], ["Te", -2.14, 1.25, -1.8], ["Te", 0.04, 2.46, 1.87], ["Te", -2.1, -1.21, 1.93], ["Te", 2.16, -1.2, 1.87], ["Ge", 2.06, -1.21, -3.3], ["Ge", -0.02, 2.4, -3.3], ["Ge", -2.12, -1.22, -3.32], ["Ge", 2.07, -3.62, 0.38], ["Ge", -2.1, 3.6, 0.38], ["Ge", 4.17, -0.01, 0.38], ["Ge", 2.07, 3.62, 0.39], ["Ge", -2.11, -3.63, 0.39], ["Ge", -4.21, -0.01, 0.39], ["Ge", -0.07, -2.43, 3.98]]}}}, "notes": {"on all the methods": ["Charges from +1 to −1 were calculated, in a supercell of 50 atoms whose images lie 10.8 Å apart. There, at one mean-value k-point, away from Γ, VASP relaxed 31 defect structures with PBEsol, and then, with r²SCAN+rVV10, the best at each charge that the defect held. A relaxation stops, often at its first step in the second functional, once it is predicted to gain under 4 meV more in the first or 8 meV in the second (16 after its first step), and that gain is counted. One that runs out of steps may have up to 50 meV left. The size correction (after Kumagai and Oba) uses a static permittivity of 39 to 106 by axis. Of the structures in PBEsol, 16 began from random distortions, at charges of +1 and −1, and eleven of these came to no usable end. Where PBEsol left other forms near the best there, the lowest few were relaxed in r²SCAN+rVV10 too. Last, two in PBEsol began from the best structure of a nearby charge. That stage found no clearly lower state that is counted.", "The 4f electrons of Gd are held in the core, so any band edge, level or trapping that they would bring is left out. At a charge of −1 the extra electrons spread widely from each of the search's usual starting structures that settled in PBEsol, whose conduction band lies too low. So four distorted starting structures were relaxed again at a k-point where that band lies 0.08 eV higher. The lowest structure that kept those electrons localised was relaxed in r²SCAN+rVV10 at the usual k-point, and kept them there too.", "Only the nearest neighbours are listed, so longer bonds may be left out.", "Every value leaves out spin–orbit coupling, which in r²SCAN+rVV10 narrows the host's gap by 0.10 eV (20%).", "The host was relaxed with its symmetry kept. On a coarser k-mesh that both codes took, VASP's gap with the supercell's PAW files differs from our DFT code's in HSE06 by −0.020 eV (−2.7%), and in DD-RSH-CAM by +0.030 eV (+5.5%).", "DD-RSH-CAM's share of exact exchange comes from the electronic permittivity in r²SCAN, and wasn't made self-consistent. Fitted to the screening in the random-phase approximation on r²SCAN's bands, its inverse range is 1.21 Å⁻¹.", "The search can still miss a lower structure. In 91 settled defects of a random sample, twelve further random starting structures at each charge that they held lowered the least energy at some Fermi level by over 0.1 eV in 11, in r²SCAN's first supercell. The median of those falls was 0.4 eV (17% of the gap), and the largest 1.9 eV. Counting unstable charges too, 27 of 424 states fell by over 0.1 eV. This record's values include no such further random structures.", "To scale any error here, 0.1 eV is 14% of this crystal's gap in HSE06. The tests and other runs of ours that the methods' notes cite mostly used earlier builds of the programs."], "on r²SCAN+rVV10": ["Aligned by the mean electrostatic potential, HSE06's valence-band top lies 0.11 eV below r²SCAN+rVV10's, and its conduction-band bottom 0.09 eV above r²SCAN+rVV10's, whose gap is 0.52 eV with the supercell's settings. Unless it is said below, a deep level stays put while those edges move, so its depth changes by that edge's shift.", "With r²SCAN+rVV10, VASP also relaxed the states that are stable or nearly so in a larger supercell, of 100 atoms whose images lie 14.0 Å apart, and corrected them likewise. That changed their energies by −0.13 eV at +1. In that cell they and the perfect crystal were last relaxed with four k-points in place of one, which by itself changed their energies by up to 0.09 eV. One k-point had distorted the perfect crystal there, by 0.06 Å (root mean square), which the four undid. The first supercell keeps such a distortion, of 0.04 Å in r²SCAN+rVV10, so its structures are less sure. The results include those changes, while the structures are the first cell's. Any other charge takes the change of the nearest one that was repeated. Counting from the valence-band top, the first cell alone gave (+1/0) shallow, under 0.01 eV from the conduction-band bottom by a hydrogen-like model. A still larger cell might move the formation energy by up to as much again, either way.", "The level (+1/0) is shallow: no deeper state of its electron was found by a search that began in PBEsol, and a hydrogen-like model with a calculated band mass of 0.19 free-electron masses binds it by under 0.01 eV. No negative state was found to be stable in the gap (though the crossing (+1/−1) lies only 0.19 eV inside the conduction band).", "At a charge of +1, it has 6 Te at 3.05 to 3.10 Å, where Ge had 6 Te at 2.81 to 3.23 Å, and lies 0.4 Å off the site.", "At a charge of −1 it or the atoms near it can rearrange, but the best such structure that was found misses being stable by 0.39 eV where it comes nearest: it has 6 Te at 3.02 to 3.14 Å and 2 Ge at 3.37 Å, where Ge had 6 Te at 2.81 to 3.23 Å, and lies 0.5 Å off the site, and 2 Ge atoms have moved 0.8 Å off their sites.", "The chemical potentials rest on energies at 0 K in r²SCAN+rVV10, by our DFT code, of the elements, the host and any competing phases, each relaxed within its symmetry and searched for lower magnetic states in small cells. Those phases were picked from lists of known and predicted crystals by earlier calculations and learned potentials' estimates, so one may have been missed. Unmeasured cells that seem to be only the host with a little of the guest weren't counted.", "The potentials depend on a compound of which our lists have no measured structure. If it isn't really so stable, the defect would usually cost less.", "In our DFT code's runs too the 4f electrons of Gd were held in the core, which can put a potential that is counted from the metal some tenths of an eV off."], "on HSE06": ["Our DFT code then relaxed the perfect cell and three of the defect's structures in HSE06, on the same lattice but without dispersion forces. The perfect cell's atoms moved by up to 0.01 Å, which gained 0.01 eV, and the defect's structures were given the same moves beforehand. The valence-band top and the gap of 0.72 eV are HSE06's by our DFT code for the crystal's own cell, whose atoms were relaxed likewise, but on a k-mesh and with its symmetry kept. That hardly changed the gap.", "At each structure's end our DFT code searched for a lower electronic state, with the net spin free. The atoms were held in that search, so it can miss a state that is lower only once they have moved. For the states that count it found none more than 0.03 eV lower.", "With r²SCAN+rVV10, VASP also relaxed the states that are stable or nearly so in a larger supercell, of 100 atoms whose images lie 14.0 Å apart, and corrected them likewise. That changed their energies by −0.13 eV at +1. In that cell they and the perfect crystal were last relaxed with four k-points in place of one, which by itself changed their energies by up to 0.09 eV. One k-point had distorted the perfect crystal there, by 0.06 Å (root mean square), which the four undid. The first supercell keeps such a distortion, of 0.04 Å in r²SCAN+rVV10, so its structures are less sure. HSE06 wasn't run in that cell, and its energies at those charges are given the same changes. Any other charge takes the change of the nearest one that was repeated.", "As the Fermi level rises through the gap, the defect's charge goes from +1 to 0. (+1/0) is shallow: no deeper state of its electron was found, and a hydrogen-like model with a calculated band mass of 0.19 free-electron masses binds it by under 0.01 eV. No negative state was found to be stable in the gap (though the crossing (+1/−1) lies only 0.19 eV inside the conduction band).", "Counting from the valence-band top, the study from r²SCAN+rVV10's energies, in the same gap, has (+1/0) shallow, under 0.01 eV from the conduction-band bottom by a hydrogen-like model.", "At a charge of +1, it has 6 Te at 3.06 to 3.09 Å, where Ge had 6 Te at 2.81 to 3.24 Å, and lies 0.3 Å off the site.", "At a charge of −1 it can rearrange, but the best such structure that was found misses being stable by 0.38 eV where it comes nearest: it has 6 Te at 3.01 to 3.14 Å and 2 Ge at 3.35 to 3.38 Å, where Ge had 6 Te at 2.81 to 3.24 Å, and lies 0.5 Å off the site, and 2 Ge atoms have moved 0.8 Å off their sites.", "In HSE06 some of the charge is in a band at a charge of 0, so that state is left out.", "The defect's own relaxation in HSE06 gained 0.01 eV at +1 and 0.02 eV at −1.", "These further numbers aren't settled. A state at a charge of 0 isn't counted, since some of the charge is in a band. If it is counted, then by HSE06's own states, at +1, 0 and −1, (+1/0) lies 0.19 eV inside the conduction band. The energy of so spread an electron depends on the cell. At its one k-point, the perfect crystal's lowest empty level lies 0.38 eV above the conduction-band bottom, and the electron gains up to 0.10 eV by exchange with itself.", "A shallow level's depth isn't the hybrid's own, since the model takes the mass and permittivity that the study in r²SCAN used."], "on DD-RSH-CAM": ["Our DFT code then relaxed the perfect cell and three of the defect's structures in DD-RSH-CAM, on the same lattice but without dispersion forces. The perfect cell's atoms moved by up to 0.01 Å, which gained 0.01 eV, and the defect's structures were given the same moves beforehand. The valence-band top and the gap of 0.54 eV are DD-RSH-CAM's by our DFT code for the crystal's own cell, whose atoms were relaxed likewise, but on a k-mesh and with its symmetry kept. That narrowed the gap by 0.01 eV. DD-RSH-CAM's share of exact exchange falls from 100% at short range to 3% at long range, which is the inverse of the crystal's electronic permittivity, and is half way between at 0.4 Å.", "At each structure's end our DFT code searched for a lower electronic state, with the net spin free. The atoms were held in that search, so it can miss a state that is lower only once they have moved. For the states that count it found none more than 0.03 eV lower.", "With r²SCAN+rVV10, VASP also relaxed the states that are stable or nearly so in a larger supercell, of 100 atoms whose images lie 14.0 Å apart, and corrected them likewise. That changed their energies by −0.13 eV at +1. In that cell they and the perfect crystal were last relaxed with four k-points in place of one, which by itself changed their energies by up to 0.09 eV. One k-point had distorted the perfect crystal there, by 0.06 Å (root mean square), which the four undid. The first supercell keeps such a distortion, of 0.04 Å in r²SCAN+rVV10, so its structures are less sure. DD-RSH-CAM wasn't run in that cell, and its energies at those charges are given the same changes. Any other charge takes the change of the nearest one that was repeated.", "As the Fermi level rises through the gap, the defect's charge goes from +1 to 0. (+1/0) is shallow: no deeper state of its electron was found, and a hydrogen-like model with a calculated band mass of 0.19 free-electron masses binds it by under 0.01 eV. No negative state was found to be stable in the gap (though the crossing (+1/−1) lies only 0.28 eV inside the conduction band).", "Counting from the valence-band top, the study from r²SCAN+rVV10's energies, in HSE06's gap of 0.7 eV, has (+1/0) shallow, under 0.01 eV from the conduction-band bottom by a hydrogen-like model.", "At a charge of +1, it has 6 Te at 3.06 to 3.11 Å, where Ge had 6 Te at 2.82 to 3.22 Å, and lies 0.3 Å off the site.", "At a charge of −1 it can rearrange, but the best such structure that was found misses being stable by 0.55 eV where it comes nearest: it has 6 Te at 3.03 to 3.16 Å and 2 Ge at 3.37 Å, where Ge had 6 Te at 2.82 to 3.22 Å, and lies 0.5 Å off the site, and 2 Ge atoms have moved 0.8 Å off their sites.", "In DD-RSH-CAM some of the charge is in a band at a charge of 0, so that state is left out.", "The defect's own relaxation in DD-RSH-CAM gained 0.01 eV at +1 and 0.02 eV at −1.", "These further numbers aren't settled. A state at a charge of 0 isn't counted, since some of the charge is in a band. If it is counted, then by DD-RSH-CAM's own states, at +1, 0 and −1, (+1/0) lies 0.16 eV inside the conduction band. The energy of so spread an electron depends on the cell. At its one k-point, the perfect crystal's lowest empty level lies 0.37 eV above the conduction-band bottom, and the electron gains up to 0.05 eV by exchange with itself.", "A shallow level's depth isn't the hybrid's own, since the model takes the mass and permittivity that the study in r²SCAN used."]}, "run_times": ["HSE06 single point, with a search for lower states, in our DFT code (50 atoms): 12 s on one H200.", "HSE06 relaxation, with a search for lower states, in our DFT code, 4 runs (50 atoms): 19 to 26 s each on one H200.", "HSE06 band edges of the host in our DFT code, 2 runs (2 atoms): 7 to 14 s each on 16 vCPUs (AMD EPYC, Intel Xeon).", "HSE06 relaxation of the host's own cell in our DFT code (2 atoms): 12 s on 8 vCPUs (AMD EPYC).", "DD-RSH-CAM single point, with a search for lower states, in our DFT code (50 atoms): 19 s on one H200.", "DD-RSH-CAM relaxation, with a search for lower states, in our DFT code, 4 runs (50 atoms): 19 to 32 s each on one H200.", "DD-RSH-CAM band edges of the host in our DFT code, 2 runs (2 atoms): 11 s each on 16 vCPUs (AMD EPYC, Intel Xeon).", "DD-RSH-CAM relaxation of the host's own cell in our DFT code (2 atoms): 9 s on 8 vCPUs (AMD EPYC).", "HSE06 single point of a reference in our DFT code, 2 runs (2 atoms): 19 to 37 s each on 8 vCPUs (AMD EPYC).", "r²SCAN+rVV10 single point, with a search for lower states, in our DFT code, 2 runs (50 atoms): 50 to 70 s each on 8 vCPUs (AMD EPYC).", "r²SCAN+rVV10 single point of a reference in our DFT code, 2 runs (2 atoms): 6 s each on 8 vCPUs (AMD EPYC, Intel Xeon)."]}